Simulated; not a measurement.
{"formula": "ZrFe2Si2", "space_group": "I4/mmm", "property": "core-level shift in X-ray photoemission", "of": {"line": "Fe 2p", "reference": "LaFePO, in space group 129"}, "method": {"name": "r²SCAN without spin–orbit coupling, with a core electron lifted to the Fermi level on one atom in a supercell of 80 atoms, and the valence electrons relaxed (ΔSCF). Our own script subtracts the reference crystal's result", "program": "VASP 6.6.1", "known_error": "Our only tests on magnets were ten lines of Fe, Co, Ni, NiO, Co₃Sn₂S₂, CuBi₂O₄ and VN (to which r²SCAN gives moments), of which divalent Cu's lay 1.5 eV below the measured one, and the others from 0.7 below to 0.4 above, while in ionic oxides without moments most lines were about 1 eV too high."}, "notes": ["A positive shift is a higher binding energy than the reference's. The initial-state part is from the level's depth in the ground state, and the screening part is positive where the hole is screened less well than in the reference. Satellites, vibrations and surfaces are left out.", "The level's depth is from the crystal's own cell, and the screening part from two runs of the supercell with the same settings, with the hole and without. There the hole's atom is a species of its own, and the others may have softer PAW files.", "The reference was calculated at its structure as relaxed in r²SCAN.", "The remaining notes are on the crystal's structure and ground state.", "r²SCAN can give a metal moments that are too large, or that the real one lacks, and can choose the wrong order."], "caution": "Some of these results are doubtful; see the notes after them.", "structure": {"cell": {"a": 3.676, "c": 10.563}, "sites": [["Zr", "2a", 0, 0, 0], ["Fe", "4d", 0, 0.5, 0.25], ["Si", "4e", 0, 0, 0.3912]], "relaxed_in": "r²SCAN", "starting_structure": "a calculated one from the Materials Project"}, "values": {"binding_energy_from_the_fermi_level_eV": 707.31, "binding_energy_shift_eV": 0.51, "initial_state_part_eV": 0.64, "screening_part_eV": -0.13, "counted_from": "the Fermi level", "reference_counted_from": "the Fermi level"}, "ground_state": {"method": "r²SCAN", "program": "our DFT code", "energy_above_hull_meV_per_atom": 0, "magnetic_order": "antiferromagnetic"}, "notes_on_the_results": {"notes": ["The spins were started in the crystal's antiferromagnetic order. The reference, LaFePO, is calculated with no moments allowed, so any shift includes what the moments themselves do. The calculated moment on Fe, if it is real, would split the line into a multiplet. That is left out, since the level is averaged over both spins, so a spectrum's tallest peak may lie elsewhere. The hole changes its atom's valence moment from 2.6 to 1.3 μB. A real line then has satellites, and this is the energy of its best screened part.", "The remaining notes are on the crystal's structure and ground state.", "The crystal's relaxation moved far from the starting structure."]}, "run_times": {"this_property": ["VASP, r²SCAN ground state with its core levels, 2 runs: 4.5 min (10 atoms, 588 k-points, spin-polarised) and 13 min (8 atoms, 648 k-points) on 16 vCPUs.", "VASP, r²SCAN ΔSCF core-level binding energy from a ground state and a core-hole run, 2 runs (3×3×3 k-mesh): 51 min (64 atoms) and 93 min (80 atoms, spin-polarised) on 16 vCPUs (Intel Xeon).", "Together these used 43 vCPU-hours.", "Its runs, timed or not, include those on its reference."]}}